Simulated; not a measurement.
{"formula": "AgCu4F7", "space_group": "Imm2", "property": "a calculation that gave no result", "of": {"calculation": "magnetocrystalline anisotropy", "settings": {"functional": "r2SCAN", "self-consistent": false}}, "method": {"name": "magnetocrystalline anisotropy, for the crystal as relaxed in r²SCAN+U (U = 3 eV on Cu)", "program": "dft"}, "notes": ["The remaining notes are on the crystal's structure and ground state.", "In our tests on five chlorides and bromides, the gap in r²SCAN with a U was up to 1.5 eV too narrow. We have tested no fluoride, whose gap may be several eV too narrow.", "r²SCAN+U can choose the wrong magnetic order, or give one to a crystal that really has none.", "Where Cu is beyond divalent, the gap and the moments can be false: r²SCAN with a U gave both to LaCuO₃, whose films are paramagnetic metals (Wang et al., arXiv:2504.07369, 2025)."], "caution": "The crystal's structure or ground state is in some doubt; see the notes after the results.", "structure": {"cell": {"a": 3.876, "b": 16.15, "c": 4.746}, "sites": [["Ag", "2a", 0, 0, 0], ["Cu", "4d", 0, 0.2425, 0.4737], ["Cu", "4d", 0, 0.4241, 0.1446], ["F", "2b", 0, 0.5, 0.8284], ["F", "4d", 0, 0.1278, 0.4849], ["F", "4d", 0, 0.2562, -0.0214], ["F", "4d", 0, 0.3586, 0.4772]], "relaxed_in": "r²SCAN+U (U = 3 eV on Cu)", "starting_structure": "a calculated one from the Alexandria database"}, "ground_state": {"method": "r²SCAN+U", "program": "dft", "energy_above_hull_meV_per_atom": 136, "magnetic_order": "antiferromagnetic"}, "notes_on_the_results": {"notes": ["The anisotropy is not settled, since second variation couldn't be solved, and self-consistent runs alone aren't made for an order of so low a symmetry. The finest k-mesh has 60 points, with a smearing of 0.05 eV.", "The remaining notes are on the crystal's structure and ground state.", "The lowest calculated mixture of competing phases rests on the fitted energy of Cu, with which that metal's compounds are usually off by 0.1 eV for each of its atoms, and seldom by over 0.3. Alloys and other metal-rich compounds of Cu are left out in r²SCAN+U, and one of them might lower the mixture."]}, "run_times": {"this_calculation": ["r²SCAN single point with force-theorem magnetic anisotropy, stopped by an error (24 atoms, 60 k-points, spin-polarised): 2.0 min on 16 vCPUs (AMD EPYC).", "r²SCAN single point (24 atoms, 60 k-points, spin-polarised): 68 s on 16 vCPUs (AMD EPYC).", "pymatgen, Ewald sums of magnetic dipoles: 1 s on 4 vCPUs (AMD EPYC).", "Together these used 51 vCPU-minutes."]}}